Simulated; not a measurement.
{"material": "amorphous Si₈₇Al₁₃ oxynitride with 18% N", "family": "silicate glasses and oxynitrides", "design": {"base": "Si", "second": "Al", "second_percent": 13, "third": null, "third_percent": 0, "fourth": null, "fourth_percent": 0, "nitrogen": 18}, "nominal_atomic_percent": {"Al": 4.68, "N": 11.51, "O": 52.45, "Si": 31.35}, "method": "One cell of this glass, which learned potentials quenched from the melt and DFT then relaxed. One cell's values scatter about the glass's. Springs kept the hot anions from pairing. So fast a quench leaves more disorder than a real glass has, and the composition may really crystallise or unmix. VASP then calculated the cells in r²SCAN+rVV10 at one k-point, without spin. A cell counts as relaxed if no force is over 0.15 eV/Å. A learned potential proposes how the ions follow a strain or a field, and directions in which it slides are pinned. That can leave one cell's modulus a fifth too high. The moduli are Voigt's averages, an upper bound. Neighbours are counted within 1.32 times the cation's usual distance to its three nearest anions, and their means are over the cations. The mean bond length averages each kind of bond's median. The formation energy is from the elements' crystals and molecules, whose runs had their own cutoff and k-meshes, with no correction. The electrons' responses are plain r²SCAN's. The spectrum is of independent electrons on a finer mesh, with the empty bands raised by HSE06's shift. Tauc's line is fitted where α is 30,000 to 200,000 per cm, and no gap is given where it ends well below the cells' lowest transitions. The index is at 633 nm, from ε∞ in a finite field, with that spectrum's dispersion.", "check_against_measurements": {"summary": "Against measurements on dense films and bulk glasses of oxides and oxynitrides, this method's mean error, and its root-mean-square error in a change, were: density 1% low and 5% (45 cases); Young's modulus 18% low and 21% (29 cases); index 1% high and 3% (34 cases); dielectric constant κ 3% low and 37% (76 cases); Tauc gap 13% low and 23% (31 cases, and 1 with no value). Over amorphous materials of all sorts, they were 1% high and 2% for 50 bond lengths, and 1% high and 13% for 53 coordination numbers. No formation energy or thermal conductivity was compared.", "properties": {"density": {"bar": "met", "least_change_taken_as_resolved": "12%"}, "Young's modulus": {"bar": "missed, with an error in a change of 21% (23% among films), against a bar of 11% and 64% for predicting no change", "least_change_taken_as_resolved": "26%"}, "refractive index": {"bar": "missed, with an error in a change of 4.1% among films, against a bar of 3.5% and 19% for predicting no change", "least_change_taken_as_resolved": "7%"}, "dielectric constant κ": {"bar": "missed, with an error in a change of 37% (45% among films), against a bar of 15% and 90% for predicting no change", "least_change_taken_as_resolved": "57%"}, "Tauc gap": {"bar": "missed, with an error in a change of 23%, against a bar of 9% and 39% for predicting no change", "least_change_taken_as_resolved": "26%"}, "mean bond length": {"bar": "missed, with an error in a change of 2.7% among films, against a bar of 2% and 22% for predicting no change", "least_change_taken_as_resolved": "4%"}, "mean coordination number": {"bar": "missed, with an error in a change of 13% (15% among films), against a bar of 10% and 69% for predicting no change", "least_change_taken_as_resolved": "17%"}}}, "atoms_in_the_cell": {"Al": 5, "N": 11, "O": 51, "Si": 30}, "density_g_per_cm3": 2.537, "youngs_modulus_gpa": 103.939, "mean_coordination": 4.057, "mean_bond_length_angstrom": 1.666, "formation_energy_ev_per_atom": -2.569, "bulk_modulus_gpa": 66.987, "shear_modulus_gpa": 41.864, "failures": [], "structure_from_the_learned_potential": {"cubic_cell_side_angstrom": 10.876, "positions_angstrom": {"Al": [[3.642, 1.219, 0.3], [6.185, 2.018, 9.993], [4.545, 9.908, 10.052], [8.87, 6.522, 1.006], [3.897, 9.963, 2.474]], "N": [[9.474, 6.477, 8.004], [1.886, 6.203, 10.038], [0.719, 3.143, 4.39], [7.601, 6.182, 10.547], [6.61, 3.261, 6.103], [4.755, 6.132, 10.376], [5.318, 0.653, 6.28], [4.113, 9.747, 8.293], [3.954, 9.485, 5.817], [4.881, 2.066, 1.504], [10.038, 5.805, 10.66]], "O": [[8.418, 4.083, 8.94], [8.214, 8.428, 1.42], [0.798, 3.782, 9.779], [8.457, 10.514, 2.706], [6.686, 9.419, 7.481], [6.571, 2.36, 8.28], [4.139, 2.835, 7.13], [2.354, 7.75, 7.653], [10.731, 9.226, 2.04], [6.819, 5.281, 4.206], [6.061, 4.707, 1.402], [3.434, 4.247, 1.662], [2.006, 5.426, 3.781], [1.596, 10.158, 7.242], [6.232, 4.965, 8.189], [0.32, 8.342, 9.178], [8.096, 0.176, 8.942], [3.656, 5.045, 8.23], [8.58, 8.581, 9.237], [1.293, 1.832, 8.011], [7.15, 7.894, 3.766], [5.042, 3.563, 10.229], [6.705, 1.192, 3.64], [0.053, 9.331, 4.624], [9.874, 9.127, 7.02], [4.632, 5.027, 5.671], [4.183, 0.595, 3.682], [5.917, 7.264, 1.535], [2.16, 4.4, 6.238], [0.555, 0.607, 3.267], [0.042, 5.563, 5.663], [2.333, 9.516, 3.097], [6.23, 9.407, 10.122], [9.215, 1.843, 3.979], [9.36, 10.595, 0.28], [3.026, 8.306, 10.206], [1.028, 4.924, 1.37], [8.525, 10.575, 5.244], [10.279, 1.601, 9.773], [2.99, 6.735, 1.623], [8.717, 6.758, 5.359], [2.57, 1.073, 5.697], [5.606, 9.573, 2.493], [7.707, 1.843, 10.816], [8.648, 4.445, 6.551], [4.853, 0.889, 9.915], [2.08, 1.653, 10.568], [10.819, 0.715, 5.901], [3.695, 10.389, 0.779], [8.777, 6.12, 2.68], [5.112, 3.199, 3.898]], "Si": [[8.825, 5.583, 9.465], [8.871, 0.923, 10.182], [1.39, 0.817, 6.788], [4.838, 3.718, 1.103], [3.927, 0.262, 5.323], [1.778, 7.655, 9.176], [7.352, 9.591, 8.985], [8.171, 0.624, 3.933], [0.911, 2.189, 9.586], [7.912, 6.464, 3.997], [0.694, 5.139, 10.66], [5.298, 1.787, 3.135], [5.612, 2.187, 6.915], [6.688, 8.417, 2.325], [7.439, 3.926, 7.567], [9.989, 10.056, 5.73], [6.174, 6.089, 0.475], [5.864, 4.239, 4.944], [0.78, 9.862, 3.247], [2.337, 5.328, 2.22], [3.255, 6.791, 0.016], [1.163, 4.593, 4.968], [5.229, 9.975, 7.047], [9.818, 8.124, 8.314], [4.949, 4.953, 9.162], [2.933, 9.211, 7.217], [9.256, 9.716, 1.584], [10.82, 1.793, 4.212], [3.634, 4.351, 6.762], [9.506, 5.793, 6.408]]}}, "structure_relaxed_by_dft": {"cubic_cell_side_angstrom": 10.843, "positions_angstrom": {"Al": [[3.624, 1.217, 0.275], [6.165, 1.999, 9.946], [4.499, 9.846, 10.014], [8.85, 6.515, 1.018], [3.879, 9.928, 2.456]], "N": [[9.464, 6.458, 7.99], [1.886, 6.197, 10.026], [0.721, 3.137, 4.35], [7.584, 6.172, 10.529], [6.594, 3.265, 6.074], [4.748, 6.105, 10.359], [5.32, 0.64, 6.236], [4.098, 9.708, 8.252], [3.947, 9.444, 5.776], [4.867, 2.052, 1.484], [10.014, 5.806, 10.642]], "O": [[8.401, 4.072, 8.928], [8.187, 8.398, 1.404], [0.788, 3.788, 9.741], [8.434, 10.48, 2.697], [6.666, 9.359, 7.459], [6.571, 2.354, 8.243], [4.132, 2.809, 7.109], [2.337, 7.716, 7.625], [10.702, 9.172, 2.022], [6.765, 5.308, 4.199], [6.069, 4.674, 1.409], [3.442, 4.247, 1.656], [2.033, 5.415, 3.794], [1.587, 10.129, 7.2], [6.224, 4.965, 8.162], [0.329, 8.342, 9.172], [8.039, 0.171, 8.925], [3.636, 5.014, 8.222], [8.556, 8.551, 9.232], [1.274, 1.843, 7.964], [7.144, 7.911, 3.768], [5.042, 3.544, 10.192], [6.671, 1.188, 3.629], [0.039, 9.286, 4.61], [9.846, 9.115, 7.016], [4.592, 5.013, 5.665], [4.16, 0.594, 3.648], [5.898, 7.226, 1.565], [2.125, 4.351, 6.245], [0.54, 0.59, 3.246], [0.05, 5.564, 5.633], [2.33, 9.469, 3.102], [6.19, 9.348, 10.109], [9.18, 1.846, 3.958], [9.342, 10.568, 0.274], [3.048, 8.291, 10.173], [1.038, 4.912, 1.382], [8.484, 10.547, 5.236], [10.234, 1.605, 9.719], [2.989, 6.735, 1.633], [8.678, 6.746, 5.372], [2.566, 1.075, 5.653], [5.587, 9.56, 2.468], [7.674, 1.847, 10.794], [8.648, 4.413, 6.542], [4.834, 0.873, 9.862], [2.065, 1.651, 10.513], [10.787, 0.719, 5.855], [3.666, 10.361, 0.769], [8.755, 6.113, 2.69], [5.083, 3.195, 3.882]], "Si": [[8.805, 5.573, 9.45], [8.835, 0.926, 10.15], [1.39, 0.824, 6.747], [4.838, 3.702, 1.1], [3.919, 0.252, 5.288], [1.779, 7.637, 9.157], [7.312, 9.541, 8.972], [8.137, 0.627, 3.92], [0.896, 2.196, 9.536], [7.884, 6.467, 4.001], [0.693, 5.132, 10.644], [5.273, 1.787, 3.113], [5.611, 2.171, 6.876], [6.671, 8.404, 2.318], [7.423, 3.908, 7.549], [9.948, 10.022, 5.712], [6.165, 6.064, 0.494], [5.832, 4.241, 4.929], [0.774, 9.812, 3.233], [2.346, 5.321, 2.231], [3.259, 6.775, 0.027], [1.163, 4.577, 4.955], [5.218, 9.929, 7.009], [9.795, 8.107, 8.306], [4.943, 4.942, 9.136], [2.922, 9.172, 7.173], [9.231, 9.683, 1.573], [10.783, 1.785, 4.19], [3.605, 4.319, 6.754], [9.488, 5.772, 6.397]]}}, "run_times": ["melt and quench on the learned potential PET-MAD-S 1.6 (with VASP's single points, to correct its pressure), 6 runs (97 to 100 atoms): 7,084 to 8,339 s each on 4 vCPUs (AMD EPYC).", "r²SCAN+rVV10 relaxation in VASP, 6 runs (97 to 100 atoms): 214 to 1,899 s each on 16 vCPUs (AMD EPYC).", "r²SCAN response to a field in VASP, 4 runs (97 to 100 atoms): 757 to 1,329 s each on 16 vCPUs (AMD EPYC, Intel Xeon).", "r²SCAN+rVV10 force constants in VASP, 4 runs (97 to 100 atoms): 547 to 1,158 s each on 16 vCPUs (AMD EPYC).", "r²SCAN+rVV10 elastic constants in VASP, 6 runs (97 to 100 atoms): 609 to 1,145 s each on 16 vCPUs (AMD EPYC).", "HSE06 levels in VASP, 4 runs (97 to 100 atoms): 92 to 154 s each on 16 vCPUs (AMD EPYC, Intel Xeon).", "r²SCAN optical spectrum in VASP, 4 runs (97 to 100 atoms): 398 to 680 s each on 16 vCPUs (AMD EPYC, Intel Xeon)."]}